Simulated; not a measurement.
{"formula": "Zr2Se2S", "space_group": "C2/c", "property": "electric field gradients and quadrupole couplings", "method": {"name": "r²SCAN", "program": "dft", "known_error": "In our tests on 74 crystals, 83 quadrupole couplings of various elements lay typically 10% from the measured ones, and within 25% four times in five, though small ones can be far off."}, "notes": ["The gradients are for atoms at rest. Vzz is the tensor's principal value of largest size. A coupling is the size of eQVzz/h, for the isotope's tabulated quadrupole moment Q (Stone, IAEA, INDC(NDS)-0833, 2021). A site's number counts its element's sites in the structure's order."], "caution": "Some of these results are doubtful; see the notes after them.", "structure": {"cell": {"a": 6.473, "b": 11.337, "c": 6.448, "beta": 108.86}, "sites": [["Zr", "8f", 0.2325, 0.0781, 0.0047], ["Se", "4e", 0, 0.4087, 0.25], ["Se", "4e", 0, 0.748, 0.25], ["S", "4e", 0, 0.0857, 0.25]], "relaxed_in": "r²SCAN", "starting_structure": "a calculated one from the Alexandria database"}, "values": {"sites": {"Zr": {"Vzz_1e21_V_per_m2": 1.73, "asymmetry": 0.32, "isotope": "91Zr", "quadrupole_coupling_size_MHz": 7.36, "highest_NQR_line_MHz": 2.17}, "Se1": {"Vzz_1e21_V_per_m2": 3.39, "asymmetry": 0.11}, "Se2": {"Vzz_1e21_V_per_m2": -11.1, "asymmetry": 0.09}, "S": {"Vzz_1e21_V_per_m2": -1.17, "asymmetry": 0.16, "Vzz_axis": "towards a neighbouring Zr", "isotope": "33S", "quadrupole_coupling_size_MHz": 1.96, "highest_NQR_line_MHz": 0.986}}}, "ground_state": {"method": "r²SCAN", "program": "dft", "energy_above_hull_meV_per_atom": 60, "magnetic_order": "none"}, "notes_on_the_results": {"notes": ["By Löwdin's projections, S's p orbital along the axis of Vzz holds 1.52 electrons, and the two across it 1.53 each on average. These counts move charge from anions to cations, so they compare only between sites with like neighbours, and to about 0.03 electron. In our tests an imbalance of under 0.2 electron followed the gradient poorly.", "At Zr, Se1 and Se2, a coarser mesh of k-points may change the gradient by up to a quarter, or by 0.04 × 10²¹ V/m² where it is small.", "The remaining notes are on the crystal's structure and ground state.", "Another structure of this formula, one from Alexandria in space group Immm, lies 18 meV per atom below the crystal."]}, "run_times": {"this_property": ["r²SCAN single point with electric field gradients, 2 runs (10 atoms): 27 s (840 k-points) and 70 s (13×13×13 k-mesh) on 16 vCPUs (Intel Xeon).", "r²SCAN single point (10 atoms, 432 k-points): 21 s on 16 vCPUs (Intel Xeon).", "Together these used 31 vCPU-minutes."]}}